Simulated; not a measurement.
{"formula": "ScMnGe", "space_group": "P-62m", "property": "shifts of the vibrations at Γ with pressure", "method": {"name": "harmonic modes at Γ, from force constants by displacements in r²SCAN, in cells with 2% less and more volume, with the shape and atoms relaxed, in the same magnetic order", "program": "The DFT code, with our own scripts for the modes and their slopes", "known_error": "In our only test on a metal, Sb, the slope was nearly twice the measured one, while in 14 insulators without moments, half of 62 measured slopes, all under 10 cm⁻¹ per GPa, were met within 0.4."}, "notes": ["A Grüneisen parameter is −d ln ν/d ln V, and a slope is that times the frequency over the bulk modulus, both at zero pressure and 0 K.", "In our tests, two codes' Grüneisen parameters differed by up to 0.15 for lines above 170 cm⁻¹, and mostly by up to 0.4 for those from 90 to 150, and none under 90 was compared. For a line near 90 cm⁻¹ that pressure softens fast, they were −5.9 and −4.4.", "In our tests on 20 non-magnetic metals in r²SCAN, 1.5 times the k-points along each axis changed the highest line's Grüneisen parameter by 3% or less in 18, and by 10 and 14% in the other two.", "The magnetic order lowers the symmetry, and so splits some lines. Their means are given.", "The k-points can move a metal's low modes far: in our tests a denser mesh raised one by half in one metal, and made a large imaginary one real in another.", "The remaining notes are on the crystal's structure and ground state.", "r²SCAN can give a metal moments that are too large, or that the real one lacks, and can choose the wrong order.", "r²SCAN's large moments on Mn made several metals' volumes over 5% too large in our tests."], "caution": "Some of these results are doubtful; see the notes after them.", "structure": {"cell": {"a": 6.725, "c": 3.966}, "sites": [["Sc", "3f", 0.4185, 0, 0], ["Mn", "3g", 0.7583, 0, 0.5], ["Ge", "1a", 0, 0, 0], ["Ge", "2d", "1/3", "2/3", 0.5]], "relaxed_in": "r²SCAN", "starting_structure": "a calculated one from the Materials Project"}, "values": {"highest_mode_slope_cm-1_per_GPa": 5.0, "highest_mode_gruneisen_parameter": 1.78, "least_gruneisen_parameter_of_modes_from_50_cm-1": 0.8, "modes": [{"frequency_cm-1": 125, "symmetry": "A2″", "allowed_in": "infrared", "gruneisen_parameter": 0.8, "slope_cm-1_per_GPa": 1.1, "kinetic_energy_and_motion": "Ge 56%, Mn 30%"}, {"frequency_cm-1": 131, "symmetry": "E′", "allowed_in": "Raman and infrared", "gruneisen_parameter": 1.4, "slope_cm-1_per_GPa": 2.0, "kinetic_energy_and_motion": "Ge 67%, Sc 18%"}, {"frequency_cm-1": 147, "symmetry": "E′", "allowed_in": "Raman and infrared", "gruneisen_parameter": 1.2, "slope_cm-1_per_GPa": 1.9, "kinetic_energy_and_motion": "Ge 60%, Mn 30%"}, {"frequency_cm-1": 168, "symmetry": "A2′", "allowed_in": "neither Raman nor infrared", "gruneisen_parameter": 1.5, "slope_cm-1_per_GPa": 2.8, "kinetic_energy_and_motion": "Mn 93%"}, {"frequency_cm-1": 169, "symmetry": "A1″", "allowed_in": "neither Raman nor infrared", "gruneisen_parameter": 1.6, "slope_cm-1_per_GPa": 2.9, "kinetic_energy_and_motion": "Ge 100%"}, {"frequency_cm-1": 177, "symmetry": "A1′", "allowed_in": "Raman", "gruneisen_parameter": 1.4, "slope_cm-1_per_GPa": 2.7, "kinetic_energy_and_motion": "Sc 84%, Mn 16%"}, {"frequency_cm-1": 177, "symmetry": "E″", "allowed_in": "Raman", "gruneisen_parameter": 1.66, "slope_cm-1_per_GPa": 3.2, "kinetic_energy_and_motion": "Mn 96%; stretches Mn–Ge"}, {"frequency_cm-1": 203, "symmetry": "E′", "allowed_in": "Raman and infrared", "gruneisen_parameter": 1.51, "slope_cm-1_per_GPa": 3.3, "kinetic_energy_and_motion": "Mn 49%, Sc 46%"}, {"frequency_cm-1": 209, "symmetry": "E″", "allowed_in": "Raman", "gruneisen_parameter": 1.66, "slope_cm-1_per_GPa": 3.8, "kinetic_energy_and_motion": "Sc 96%"}, {"frequency_cm-1": 220, "symmetry": "E′", "allowed_in": "Raman and infrared", "gruneisen_parameter": 1.53, "slope_cm-1_per_GPa": 3.6, "kinetic_energy_and_motion": "Ge 48%, Sc 44%"}, {"frequency_cm-1": 229, "symmetry": "E′", "allowed_in": "Raman and infrared", "gruneisen_parameter": 1.81, "slope_cm-1_per_GPa": 4.5, "kinetic_energy_and_motion": "Ge 40%, Sc 39%, Mn 21%; stretches Mn–Ge"}, {"frequency_cm-1": 231, "symmetry": "A1′", "allowed_in": "Raman", "gruneisen_parameter": 1.57, "slope_cm-1_per_GPa": 3.9, "kinetic_energy_and_motion": "Mn 84%, Sc 16%; stretches Mn–Ge"}, {"frequency_cm-1": 237, "symmetry": "E′", "allowed_in": "Raman and infrared", "gruneisen_parameter": 1.85, "slope_cm-1_per_GPa": 4.8, "kinetic_energy_and_motion": "Mn 46%, Ge 37%, Sc 17%; stretches Mn–Ge"}, {"frequency_cm-1": 240, "symmetry": "A2″", "allowed_in": "infrared", "gruneisen_parameter": 1.7, "slope_cm-1_per_GPa": 4.4, "kinetic_energy_and_motion": "Sc 52%, Ge 46%"}, {"frequency_cm-1": 245, "symmetry": "A2′", "allowed_in": "neither Raman nor infrared", "gruneisen_parameter": 1.64, "slope_cm-1_per_GPa": 4.4, "kinetic_energy_and_motion": "Sc 93%"}, {"frequency_cm-1": 261, "symmetry": "A2″", "allowed_in": "infrared", "gruneisen_parameter": 1.78, "slope_cm-1_per_GPa": 5.0, "kinetic_energy_and_motion": "Ge 55%, Mn 36%; stretches Mn–Ge"}], "bulk_modulus_GPa": 92, "percent_change_of_axes_for_1_percent_of_volume": {"a": 0.37, "c": 0.27}}, "ground_state": {"method": "r²SCAN", "program": "dft", "energy_above_hull_meV_per_atom": 0, "magnetic_order": "antiferromagnetic"}, "notes_on_the_results": {"notes": ["If it's really a metal, free electrons largely hide the infrared lines.", "A separate calculation of its harmonic spectrum, by frozen waves, found no imaginary mode at its own wavevectors.", "The remaining notes are on the crystal's structure and ground state.", "In its magnetic order, a distortion strains the crystal by up to 0.4% and shifts atoms by up to 0.03 Å, which is averaged out in the structure that is given."]}, "run_times": {"this_property": ["r²SCAN relaxation in a fixed cell, 7 runs (18 atoms, 270 k-points, spin-polarised): from 68 s (3 steps) to 2.8 min (4 steps) on 16 vCPUs (AMD EPYC), summing to 14 min.", "r²SCAN finite-difference Γ-point phonons with their ground state, 3 runs (18 atoms, 270 k-points, spin-polarised): 84 min to 3.4 h each on 16 vCPUs, summing to 7.5 h.", "Together these used 123 vCPU-hours."]}}